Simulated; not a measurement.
{"formula": "CaAu2Zn", "space_group": "R-3m", "property": "relaxed structure and formation energy", "method": {"name": "r²SCAN", "program": "dft", "known_error": "On alloys and other crystals with few anions or none in our tests, it missed measured formation enthalpies by 0.05 eV per atom and volumes by 1.5% on average. Its competing phases and elements may have used any of our builds. Put on one zero, their energies agreed within 0.13 meV per atom in nine of ten, but about one magnetic run in fifty ended in another state."}, "notes": ["A learned potential took the relaxation's first steps, and DFT finished it. No distortion of lower symmetry was looked for, except any that an order of spins or orbitals brings, so the crystal may be unstable against one.", "The values with spin–orbit coupling rest on a further run, with no atom moved. All the others leave it out.", "The hull is built from a list of measured and predicted phases of these elements, in the same method. Most of those were relaxed by a learned potential and then loosely by DFT, which in a few left the potential's cell as it was.", "In our tests the cohesive energies of 22 transition metals missed by 0.4 eV per atom on average, and a compound carries its elements' errors in proportion.", "The states at the Fermi level are averaged over about 0.1 eV.", "The formation energy is relative to fcc Ca, fcc Au and hcp Zn."], "structure": {"cell": {"a": 4.488, "c": 14.576}, "sites": [["Ca", "3a", 0, 0, 0], ["Au", "6c", 0, 0, 0.2118], ["Zn", "3b", 0, 0, 0.5]], "relaxed_in": "r²SCAN", "before_relaxation": {"source": "a calculated one from the Alexandria database", "space_group": "R-3m", "cell": {"a": 4.568, "c": 14.263}, "sites": [["Ca", "3a", 0, 0, 0], ["Au", "6c", 0, 0, 0.2168], ["Zn", "3b", 0, 0, 0.5]]}}, "values": {"formation_energy_eV_per_atom": -0.589, "energy_above_hull_meV_per_atom": 50, "cohesive_energy_eV_per_atom": 3.19, "band_gap_eV": 0.0, "states_at_fermi_level_per_eV_per_atom": 0.38, "unenhanced_sommerfeld_coefficient_mJ_per_K2_per_mol_of_atoms": 0.91, "density_g_per_cm3": 9.78, "volume_Å3_per_atom": 21.19, "magnetic_order": "none", "formation_energy_with_spin_orbit_eV_per_atom": -0.595, "band_gap_with_spin_orbit_eV": 0.0, "states_at_fermi_level_with_spin_orbit_per_eV_per_atom": 0.4, "dimensions_of_bonding": 3, "is_polar": false, "nearest_neighbours_Å": {"Au–Zn": 2.67, "Ca–Au": 3.09}, "neighbours": {"Ca": "8 Au (2 at 3.09 and 6 at 3.14 Å) and 6 Zn at 3.55 Å", "Au": "3 Zn at 2.67 Å, 3 Au at 2.91 Å and 4 Ca (1 at 3.09 and 3 at 3.14 Å)", "Zn": "6 Au at 2.67 Å and 6 Ca at 3.55 Å [distorted icosahedron]"}, "lowest_mixture_of_other_formulas": [{"formula": "Ca3Au5Zn", "space_group": "Cmcm", "share_of_atoms": 0.409, "formation_energy_eV_per_atom": -0.749, "structure_is_by_analogy": true}, {"formula": "CaAu2Zn2", "space_group": "I4/mmm", "share_of_atoms": 0.341, "formation_energy_eV_per_atom": -0.547, "structure_is_from": "OQMD"}, {"formula": "Ca2Au6Zn3", "space_group": "R-3c", "share_of_atoms": 0.25, "formation_energy_eV_per_atom": -0.567, "structure_is_by_analogy": true}], "energy_above_that_mixture_meV_per_atom": 46}, "notes_on_the_results": {"notes": ["The crystal lies 50 meV per atom above another structure of this formula, one from OQMD in space group Pnma. That structure has a formation energy of −0.640 eV per atom and 20.3 Å³ per atom, and is listed with 16 atoms in its primitive cell. On its own mesh of k-points, that structure's gap is zero in r²SCAN.", "No lower state came from starting with parallel spins."]}, "run_times": {"relaxation_and_ground_state": ["The learned potential PET-MAD, first guess at the structure, which DFT may not use (4 atoms): 9 s on 4 vCPUs (Intel Xeon).", "r²SCAN single point, 4 runs (4 atoms): from 5 s (100 k-points, spin-polarised) to 10 s (432 k-points, spin-polarised, light settings) on 4 vCPUs (Intel Xeon), summing to 32 s.", "r²SCAN relaxation (4 atoms, 448 k-points, 5 steps): 16 s on 4 vCPUs (Intel Xeon).", "r²SCAN relaxation (4 atoms, 2,700 k-points, 5 steps): 17 s on 16 vCPUs (Intel Xeon).", "r²SCAN single point with band energies (4 atoms, 675 k-points, bands at 292 k-points): 13 s on 4 vCPUs (AMD EPYC).", "r²SCAN single point with density of states (4 atoms, 2,000 k-points): 13 s on 4 vCPUs (AMD EPYC).", "r²SCAN+SOC single point with density of states (4 atoms, 2,000 k-points): 24 s on 16 vCPUs (Intel Xeon).", "Together these used 16 vCPU-minutes."]}}